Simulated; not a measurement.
{"series": "on several surfaces: first HfCp(NMe₂)₃ binds at X–H and loses NMe₂ as HNMe₂; and in this step the grafted group loses NMe₂ as HNMe₂ to another X–H", "what_changes": "the surface", "about": "These values are gathered from the members' own records, and the series may have further members that aren't given here. A pair of members is compared in the methods that have both. The methods disagree on it if two put it in opposite orders, each by more than any stated margin, and it's otherwise too close to tell if one is within that margin. Signs are counted likewise. A percentage is null where the mean size is within the margin. Agreement between methods doesn't show that they're right.", "quantities": [{"quantity": "the barrier from the lowest earlier minimum on the surface to the saddle, in eV", "methods_and_checks": ["Plane-wave PAW DFT on slabs in the DFT code, with no zero-point terms. A learned potential proposed the structures, r²SCAN+rVV10 converged them, and any other method is a single point on those. This sort of step missed our check against measurements. Against 4 measured apparent activation energies, of silanes with silica's OH and of water with Al–CH₃, with zero-point terms added, r²SCAN+rVV10 was off by 0.27 eV on average (31% of their mean size), and too low in 2. On the same structures the error was 0.26 eV (30%) in HSE06-D3(BJ), 0.28 eV (33%) in rev-vdW-DF2, 0.48 eV (56%) in RPBE. Of 5 differences over 0.3 eV between those cases, r²SCAN+rVV10 had the right sign in 3, and was off by 0.45 eV (55%) on average. One reference was measured in supercritical CO₂, and one is our slope through two measured rates. No barrier of a metal precursor, or on a nitride, was checked. As a rough test of energies, one molecule's ligand exchanges in r²SCAN+rVV10 released this share of a whole cycle's measured heat, which includes the film's condensation: 72% for Al₂O₃. RPBE has no dispersion term, so can put a state that dispersion binds, as it does a large adsorbed molecule, far too high. The methods' agreement is therefore also counted without it."], "members": [{"member": "amorphous HfO₂ with 6.7 OH per nm²", "note": "No saddle was found, and the barrier is unknown."}, {"member": "amorphous SiO₂ with 4.1 OH per nm²", "note": "Its first exchange was kept to paired silanols, and so may be at another site than that exchange's own record has. It lies at whichever site of one amorphous patch its own search chose, so a difference from another member can be that of their sites.", "r²SCAN+rVV10": 0.34, "HSE06-D3(BJ)": 0.4, "rev-vdW-DF2": 0.35, "RPBE": 0.48, "ωB97M-V": 0.46}, {"member": "hydroxylated hexagonal La₂O₃(0001), with 10.0 OH per nm²", "r²SCAN+rVV10": 0.24, "HSE06-D3(BJ)": 0.31, "rev-vdW-DF2": 0.21, "RPBE": 0.27, "ωB97M-V": 0.35}, {"member": "hydroxylated monoclinic HfO₂(-111), with 2.3 terminal OH and 2.3 bridging OH per nm²", "note": "Its own record lists a doubt.", "r²SCAN+rVV10": 0.9, "HSE06-D3(BJ)": 0.93, "rev-vdW-DF2": 0.79, "RPBE": 0.36, "ωB97M-V": 1.08}, {"member": "hydroxylated monoclinic HfO₂(001), with 7.6 bridging OH per nm²", "note": "No saddle was found, and the barrier is unknown."}, {"member": "hydroxylated monoclinic ZrO₂(-111), with 4.5 bridging OH per nm²", "r²SCAN+rVV10": 0.38, "HSE06-D3(BJ)": 0.43, "rev-vdW-DF2": 0.38, "RPBE": 0.49, "ωB97M-V": 0.49}, {"member": "hydroxylated monoclinic ZrO₂(001), with 7.5 bridging OH per nm²", "note": "Its own record lists a doubt. Its largest rise ends at a product far above its lowest.", "r²SCAN+rVV10": 0.41, "HSE06-D3(BJ)": 0.46, "rev-vdW-DF2": 0.35, "RPBE": 0.45, "ωB97M-V": 0.53}], "agreement": {"margin": 0.03, "all methods but RPBE": {"on_each_member's_sign": {"agree": 5, "disagree": 0}, "on_each_pair's_order": {"agree": 7, "disagree": 0, "too_close_to_tell": 3}}, "all methods": {"on_each_member's_sign": {"agree": 5, "disagree": 0}, "on_each_pair's_order": {"agree": 4, "disagree": 4, "too_close_to_tell": 2}}, "HSE06-D3(BJ) against r²SCAN+rVV10": {"on_each_member's_sign": {"agree": 5, "disagree": 0}, "on_each_pair's_order": {"agree": 8, "disagree": 0, "too_close_to_tell": 2}, "mean_difference": 0.052, "mean_absolute_difference_as_percent_of_the_mean_size": 11.5, "mean_absolute_difference_in_changes_between_members_as_percent_of_their_mean_size": 6.5}, "rev-vdW-DF2 against r²SCAN+rVV10": {"on_each_member's_sign": {"agree": 5, "disagree": 0}, "on_each_pair's_order": {"agree": 7, "disagree": 0, "too_close_to_tell": 3}, "mean_difference": -0.038, "mean_absolute_difference_as_percent_of_the_mean_size": 9.3, "mean_absolute_difference_in_changes_between_members_as_percent_of_their_mean_size": 21.6}, "ωB97M-V against r²SCAN+rVV10": {"on_each_member's_sign": {"agree": 5, "disagree": 0}, "on_each_pair's_order": {"agree": 8, "disagree": 0, "too_close_to_tell": 2}, "mean_difference": 0.128, "mean_absolute_difference_as_percent_of_the_mean_size": 28.2, "mean_absolute_difference_in_changes_between_members_as_percent_of_their_mean_size": 10.8}, "RPBE against r²SCAN+rVV10": {"on_each_member's_sign": {"agree": 5, "disagree": 0}, "on_each_pair's_order": {"agree": 4, "disagree": 3, "too_close_to_tell": 3}, "mean_difference": -0.044, "mean_absolute_difference_as_percent_of_the_mean_size": 37.9, "mean_absolute_difference_in_changes_between_members_as_percent_of_their_mean_size": 103.6}}}, {"quantity": "the largest rise on the whole way from the reactants to the products, any desorption included, in eV", "methods_and_checks": ["Plane-wave PAW DFT on slabs in the DFT code, with no zero-point terms. A learned potential proposed the structures, r²SCAN+rVV10 converged them, and any other method is a single point on those. This sort of step missed our check against measurements. Against 4 measured apparent activation energies, of silanes with silica's OH and of water with Al–CH₃, with zero-point terms added, r²SCAN+rVV10 was off by 0.27 eV on average (31% of their mean size), and too low in 2. On the same structures the error was 0.26 eV (30%) in HSE06-D3(BJ), 0.28 eV (33%) in rev-vdW-DF2, 0.48 eV (56%) in RPBE. Of 5 differences over 0.3 eV between those cases, r²SCAN+rVV10 had the right sign in 3, and was off by 0.45 eV (55%) on average. One reference was measured in supercritical CO₂, and one is our slope through two measured rates. No barrier of a metal precursor, or on a nitride, was checked. As a rough test of energies, one molecule's ligand exchanges in r²SCAN+rVV10 released this share of a whole cycle's measured heat, which includes the film's condensation: 72% for Al₂O₃. RPBE has no dispersion term, so can put a state that dispersion binds, as it does a large adsorbed molecule, far too high. The methods' agreement is therefore also counted without it."], "members": [{"member": "amorphous HfO₂ with 6.7 OH per nm²", "note": "No saddle was found, and the barrier is unknown."}, {"member": "amorphous SiO₂ with 4.1 OH per nm²", "note": "Its first exchange was kept to paired silanols, and so may be at another site than that exchange's own record has. It lies at whichever site of one amorphous patch its own search chose, so a difference from another member can be that of their sites.", "r²SCAN+rVV10": 0.6, "HSE06-D3(BJ)": 0.53, "rev-vdW-DF2": 0.5, "RPBE": 0.48, "ωB97M-V": 0.66}, {"member": "hydroxylated hexagonal La₂O₃(0001), with 10.0 OH per nm²", "r²SCAN+rVV10": 0.66, "HSE06-D3(BJ)": 0.61, "rev-vdW-DF2": 0.52, "RPBE": 0.27, "ωB97M-V": 0.73}, {"member": "hydroxylated monoclinic HfO₂(-111), with 2.3 terminal OH and 2.3 bridging OH per nm²", "note": "Its own record lists a doubt.", "r²SCAN+rVV10": 0.96, "HSE06-D3(BJ)": 0.98, "rev-vdW-DF2": 0.79, "RPBE": 0.36, "ωB97M-V": 1.08}, {"member": "hydroxylated monoclinic HfO₂(001), with 7.6 bridging OH per nm²", "note": "No saddle was found, and the barrier is unknown."}, {"member": "hydroxylated monoclinic ZrO₂(-111), with 4.5 bridging OH per nm²", "r²SCAN+rVV10": 0.51, "HSE06-D3(BJ)": 0.45, "rev-vdW-DF2": 0.38, "RPBE": 0.49, "ωB97M-V": 0.58}, {"member": "hydroxylated monoclinic ZrO₂(001), with 7.5 bridging OH per nm²", "note": "Its own record lists a doubt. Its largest rise ends at a product far above its lowest.", "r²SCAN+rVV10": 0.94, "HSE06-D3(BJ)": 0.87, "rev-vdW-DF2": 0.79, "RPBE": 0.45, "ωB97M-V": 1.06}], "agreement": {"margin": 0.03, "all methods but RPBE": {"on_each_member's_sign": {"agree": 5, "disagree": 0}, "on_each_pair's_order": {"agree": 8, "disagree": 0, "too_close_to_tell": 2}}, "all methods": {"on_each_member's_sign": {"agree": 5, "disagree": 0}, "on_each_pair's_order": {"agree": 2, "disagree": 6, "too_close_to_tell": 2}}, "HSE06-D3(BJ) against r²SCAN+rVV10": {"on_each_member's_sign": {"agree": 5, "disagree": 0}, "on_each_pair's_order": {"agree": 9, "disagree": 0, "too_close_to_tell": 1}, "mean_difference": -0.046, "mean_absolute_difference_as_percent_of_the_mean_size": 7.4, "mean_absolute_difference_in_changes_between_members_as_percent_of_their_mean_size": 16.1}, "rev-vdW-DF2 against r²SCAN+rVV10": {"on_each_member's_sign": {"agree": 5, "disagree": 0}, "on_each_pair's_order": {"agree": 8, "disagree": 0, "too_close_to_tell": 2}, "mean_difference": -0.138, "mean_absolute_difference_as_percent_of_the_mean_size": 18.8, "mean_absolute_difference_in_changes_between_members_as_percent_of_their_mean_size": 12.9}, "ωB97M-V against r²SCAN+rVV10": {"on_each_member's_sign": {"agree": 5, "disagree": 0}, "on_each_pair's_order": {"agree": 9, "disagree": 0, "too_close_to_tell": 1}, "mean_difference": 0.088, "mean_absolute_difference_as_percent_of_the_mean_size": 12.0, "mean_absolute_difference_in_changes_between_members_as_percent_of_their_mean_size": 13.7}, "RPBE against r²SCAN+rVV10": {"on_each_member's_sign": {"agree": 5, "disagree": 0}, "on_each_pair's_order": {"agree": 2, "disagree": 5, "too_close_to_tell": 3}, "mean_difference": -0.324, "mean_absolute_difference_as_percent_of_the_mean_size": 44.1, "mean_absolute_difference_in_changes_between_members_as_percent_of_their_mean_size": 123.4}}}, {"quantity": "the reaction energy, in eV", "methods_and_checks": ["Plane-wave PAW DFT on slabs in the DFT code, with no zero-point terms. A learned potential proposed the structures, r²SCAN+rVV10 converged them, and any other method is a single point on those. This sort of step missed our check against measurements. Against 4 measured apparent activation energies, of silanes with silica's OH and of water with Al–CH₃, with zero-point terms added, r²SCAN+rVV10 was off by 0.27 eV on average (31% of their mean size), and too low in 2. On the same structures the error was 0.26 eV (30%) in HSE06-D3(BJ), 0.28 eV (33%) in rev-vdW-DF2, 0.48 eV (56%) in RPBE. Of 5 differences over 0.3 eV between those cases, r²SCAN+rVV10 had the right sign in 3, and was off by 0.45 eV (55%) on average. One reference was measured in supercritical CO₂, and one is our slope through two measured rates. No barrier of a metal precursor, or on a nitride, was checked. As a rough test of energies, one molecule's ligand exchanges in r²SCAN+rVV10 released this share of a whole cycle's measured heat, which includes the film's condensation: 72% for Al₂O₃. RPBE has no dispersion term, so can put a state that dispersion binds, as it does a large adsorbed molecule, far too high. The methods' agreement is therefore also counted without it."], "members": [{"member": "amorphous HfO₂ with 6.7 OH per nm²", "note": "Its own record lists a doubt. It lies at whichever site of one amorphous patch its own search chose, so a difference from another member can be that of their sites.", "r²SCAN+rVV10": -0.47, "HSE06-D3(BJ)": -0.52, "rev-vdW-DF2": -0.52, "RPBE": -0.93, "ωB97M-V": -0.49}, {"member": "amorphous SiO₂ with 4.1 OH per nm²", "note": "Its first exchange was kept to paired silanols, and so may be at another site than that exchange's own record has. It lies at whichever site of one amorphous patch its own search chose, so a difference from another member can be that of their sites.", "r²SCAN+rVV10": 0.09, "HSE06-D3(BJ)": 0.14, "rev-vdW-DF2": 0.14, "RPBE": -0.39, "ωB97M-V": 0.07}, {"member": "hydroxylated hexagonal La₂O₃(0001), with 10.0 OH per nm²", "r²SCAN+rVV10": 0.43, "HSE06-D3(BJ)": 0.44, "rev-vdW-DF2": 0.25, "RPBE": -1.12, "ωB97M-V": 0.5}, {"member": "hydroxylated monoclinic HfO₂(-111), with 2.3 terminal OH and 2.3 bridging OH per nm²", "note": "Its own record lists a doubt.", "r²SCAN+rVV10": 0.96, "HSE06-D3(BJ)": 0.98, "rev-vdW-DF2": 0.77, "RPBE": -0.44, "ωB97M-V": 1.0}, {"member": "hydroxylated monoclinic HfO₂(001), with 7.6 bridging OH per nm²", "r²SCAN+rVV10": 0.06, "HSE06-D3(BJ)": -0.03, "rev-vdW-DF2": -0.11, "RPBE": -1.56, "ωB97M-V": 0.23}, {"member": "hydroxylated monoclinic ZrO₂(-111), with 4.5 bridging OH per nm²", "r²SCAN+rVV10": 0.18, "HSE06-D3(BJ)": 0.26, "rev-vdW-DF2": 0.04, "RPBE": -1.07, "ωB97M-V": 0.25}, {"member": "hydroxylated monoclinic ZrO₂(001), with 7.5 bridging OH per nm²", "note": "Its own record lists a doubt. Its largest rise ends at a product far above its lowest.", "r²SCAN+rVV10": 0.07, "HSE06-D3(BJ)": -0.03, "rev-vdW-DF2": -0.07, "RPBE": -1.31, "ωB97M-V": 0.15}], "agreement": {"margin": 0.03, "all methods but RPBE": {"on_each_member's_sign": {"agree": 5, "disagree": 2}, "on_each_pair's_order": {"agree": 16, "disagree": 4, "too_close_to_tell": 1}}, "all methods": {"on_each_member's_sign": {"agree": 1, "disagree": 6}, "on_each_pair's_order": {"agree": 9, "disagree": 11, "too_close_to_tell": 1}}, "HSE06-D3(BJ) against r²SCAN+rVV10": {"on_each_member's_sign": {"agree": 5, "disagree": 0, "too_close_to_tell": 2}, "on_each_pair's_order": {"agree": 18, "disagree": 0, "too_close_to_tell": 3}, "mean_difference": -0.0114, "mean_absolute_difference_as_percent_of_the_mean_size": 17.7, "mean_absolute_difference_in_changes_between_members_as_percent_of_their_mean_size": 17.3}, "rev-vdW-DF2 against r²SCAN+rVV10": {"on_each_member's_sign": {"agree": 5, "disagree": 2}, "on_each_pair's_order": {"agree": 17, "disagree": 1, "too_close_to_tell": 3}, "mean_difference": -0.117, "mean_absolute_difference_as_percent_of_the_mean_size": 40.7, "mean_absolute_difference_in_changes_between_members_as_percent_of_their_mean_size": 19.6}, "ωB97M-V against r²SCAN+rVV10": {"on_each_member's_sign": {"agree": 7, "disagree": 0}, "on_each_pair's_order": {"agree": 17, "disagree": 0, "too_close_to_tell": 4}, "mean_difference": 0.0557, "mean_absolute_difference_as_percent_of_the_mean_size": 20.8, "mean_absolute_difference_in_changes_between_members_as_percent_of_their_mean_size": 15.6}, "RPBE against r²SCAN+rVV10": {"on_each_member's_sign": {"agree": 1, "disagree": 6}, "on_each_pair's_order": {"agree": 10, "disagree": 8, "too_close_to_tell": 3}, "mean_difference": -1.16, "mean_absolute_difference_as_percent_of_the_mean_size": 360.2, "mean_absolute_difference_in_changes_between_members_as_percent_of_their_mean_size": 112.3}}}]}